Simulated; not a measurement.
{"formula": "Sm3TlC", "space_group": "Pm-3m", "property": "electric field gradients and quadrupole couplings", "method": {"name": "r²SCAN", "program": "our DFT code", "known_error": "In our tests on 74 crystals, 83 quadrupole couplings of various elements lay typically 10% from the measured ones, and within 25% four times in five, though small ones can be far off."}, "notes": ["The gradients are for atoms at rest. Vzz is the tensor's principal value of largest size.", "Spin–orbit coupling is left out, which can move the gradients at and beside Tl. In our tests it moved some heavy elements' by next to nothing, and Bi's in Bi₂Se₃ by over half.", "In our tests on five metals of lanthanides with 4f in the core, each relaxed in both codes, our DFT code's and VASP's gradients at atoms other than the lanthanide and Pt differed by up to a quarter, and small ones and their asymmetries by more.", "The remaining notes are on the crystal's structure and ground state.", "Sm is calculated as trivalent, with its 4f electrons held in the core, so their moment and levels are left out. Its PAW file is pslibrary's, regenerated with an added f projector that was set by agreement with VASP.", "The ground state's values with spin–orbit coupling are our DFT code's without it, plus the changes that VASP finds in r²SCAN, since our DFT code can't add it with our PAW files that hold 4f electrons in the core."], "caution": "The crystal's structure or ground state is in some doubt; see the notes after the results.", "structure": {"cell": {"a": 5.039}, "sites": [["Sm", "3c", 0, 0.5, 0.5], ["Tl", "1a", 0, 0, 0], ["C", "1b", 0.5, 0.5, 0.5]], "relaxed_in": "r²SCAN", "starting_structure": "a calculated one from the Materials Project"}, "values": {"sites": {"Sm": {"Vzz_1e21_V_per_m2": null}, "Tl": {"Vzz_1e21_V_per_m2": 0.0}, "C": {"Vzz_1e21_V_per_m2": 0.0}}}, "ground_state": {"method": "r²SCAN", "program": "our DFT code", "energy_above_hull_meV_per_atom": 0, "magnetic_order_without_4f_moments": "none"}, "notes_on_the_results": {"notes": ["In 10²¹ V/m², Vzz comes out as −40.4 (asymmetry 0.00) at Sm. That isn't given as a value, since the 4f electrons are frozen as a round shell, which leaves out their own gradient.", "The remaining notes are on the crystal's structure and ground state.", "The ground state's bands, in r²SCAN, touch or overlap only slightly, and that functional can close a real gap."]}, "run_times": {"this_property": ["Our DFT code, r²SCAN single point with electric field gradients, 2 runs (5 atoms): 6 s (1,458 k-points) and 12 s (3,456 k-points) on 4 vCPUs (AMD EPYC)."]}}